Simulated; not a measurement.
{"formula": "IrI4", "space_group": "C2/m", "property": "band gap", "method": {"name": "HSE06, without phonons or spin–orbit coupling, but for the values that name the coupling", "program": "dft", "known_error": "In our tests on nine compounds of Pd, Pt or Ir without moments, none an oxide, fluoride or chloride, HSE06 missed the measured gap by 0.3 eV on average, either way."}, "notes": ["In our tests on eight semiconductors of Ru or Ir, HSE06's gaps were 0.3 eV wider than measured on average, and r²SCAN's were the nearer in six.", "HSE06's band edges were sought on its k-mesh, at points where the ground state's bands lie at or near their edges, and where its own levels pointed to a narrower gap. So a place that symmetry doesn't fix is usually taken from those bands, and is only rough.", "The change that spin–orbit coupling makes to the gap is from HSE06 made self-consistent with it.", "Coordinates of k are in the reciprocal axes of the conventional cell."], "structure": {"cell": {"a": 6.776, "b": 11.913, "c": 11.243, "beta": 105.22}, "sites": [["Ir", "4g", 0, 0.1658, 0], ["I", "4i", 0.0802, 0, 0.3983], ["I", "4i", 0.2196, 0, 0.1325], ["I", "8j", 0.2375, 0.3197, 0.1401]], "relaxed_in": "r²SCAN+rVV10", "starting_structure": "a calculated one from the Alexandria database"}, "values": {"band_gap_eV": 2.16, "gap_type": "indirect", "valence_top_at": "zone-boundary point k = (0, 1, 0.5)", "conduction_bottom_at": "near k = (0.38, 0, −0.53)", "least_direct_gap_eV": 2.36, "least_direct_gap_at": "near k = (0, 0.85, 0.5)", "band_gap_with_spin_orbit_eV": 2.05, "least_direct_gap_with_spin_orbit_eV": 2.24}, "ground_state": {"method": "r²SCAN+rVV10", "program": "dft", "energy_above_hull_meV_per_atom": 55, "band_gap_eV": 1.46, "band_gap_with_spin_orbit_eV": 1.35, "magnetic_order": "none"}, "run_times": {"this_property": ["HSE06 single point with band energies (10 atoms, 45 k-points, bands at 8 k-points): 19 s on 32 vCPUs (AMD EPYC).", "HSE06 single point with band energies (10 atoms, 12 k-points, bands at 4 k-points): 20 s on 16 vCPUs (Intel Xeon).", "HSE06+SOC single point with band energies (10 atoms, 12 k-points, bands at 4 k-points): 2.2 min on 32 vCPUs (Intel Xeon).", "Together these used 85 vCPU-minutes."]}}